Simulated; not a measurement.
{"formula": "Ba2SrAg", "space_group": "P2_12_12_1", "property": "magnetic moments under pressure", "method": {"name": "r²SCAN, from cells of slightly less and more volume with the shape and atoms relaxed, at 0 K", "program": "dft", "known_error": "In our tests of r²SCAN on three strongly magnetic metals, the net moment's fall with pressure was within 12% of the measured one in two of them, but three times too small in YFe₂, and in 29 crystals whose d ln m/d ln V was 1 or more, another meta-GGA found no magnetic order in half, and typically differed by a factor of two in the rest."}, "notes": ["The remaining notes are on the crystal's structure and ground state.", "r²SCAN can give a metal moments that are too large, or that the real one lacks, and can choose the wrong order."], "caution": "Some of these results are doubtful; see the notes after them.", "structure": {"cell": {"a": 7.819, "b": 8.535, "c": 11.558}, "sites": [["Ba", "4a", 0.0642, 0.1834, 0.0755], ["Ba", "4a", 0.0901, 0.1754, 0.4348], ["Sr", "4a", 0.0884, 0.4579, 0.7489], ["Ag", "4a", 0.2087, 0.8784, 0.2379]], "relaxed_in": "r²SCAN", "starting_structure": "a calculated one from the Alexandria database"}, "values": {"log_moment_slope_with_log_volume": 0.31, "hydrostatic_bulk_modulus_GPa": 13.3}, "ground_state": {"method": "r²SCAN", "program": "dft", "energy_above_hull_meV_per_atom": 14, "magnetic_order": "ferromagnetic", "kind_of_order_is_decided_in_this_method": false}, "notes_on_the_results": {"notes": ["With 2% less and more volume (steps of 0.02 in ln V), and the shape and atoms relaxed, in the same magnetic order, the pressure changes by +0.27 and −0.26 GPa, which is a bulk modulus of 13.3 GPa. Each 1% of volume changes a by 0.30%, b by 0.24% and c by 0.46%.", "The integral of the spin density's size, which is 0.37 μB per atom, changes by −0.79% when squeezed and by +0.43% when stretched, so d ln m/d ln V is 0.31. The net moment changes by +0.020 and −0.014 μB per formula unit.", "Its elastic constants didn't settle whether the structure is mechanically stable, and these results are for it with its symmetry kept.", "The remaining notes are on the crystal's structure and ground state.", "The crystal's relaxation began in space group Pnma with 16 atoms in the primitive cell, and didn't keep that symmetry.", "The magnetic order is undecided, since a rougher run with opposed spins, which are slight within the atomic spheres, ended near or below parallel spins and wasn't followed up."]}, "run_times": {"this_property": ["r²SCAN relaxation in a fixed cell, 6 runs (16 atoms, 120 k-points, spin-polarised): from 2.7 min (1 step) to 8.2 min (4 steps) on 16 vCPUs, summing to 33 min."]}}